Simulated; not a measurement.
{"formula": "PtZnGa", "space_group": "Cm", "property": "orbital make-up of the electronic states", "method": {"name": "r²SCAN, with Löwdin's projections of the states", "program": "our DFT code", "known_error": "In our tests on 61 crystals, our DFT code and VASP agreed within 0.05 eV on a centre and 1 point on a share nine times in ten, but another choice of orbitals often changes a share by 10 to 60% of itself, and typically moves a centre by 0.1 eV, or by 0.3 for an early metal's d and 0.7 for a metal's p."}, "notes": ["Our DFT code projects the states on free atoms' orbitals, made orthogonal by Löwdin's method, and our own script averages over energy, so counts and shares are approximate.", "A shell's centre is the mean energy of the middle 80% of its filled states, over all its element's atoms, and its marks are the means around their 10% and 90% points. Its count includes its share of the bonds, so a formally empty shell has one too.", "In our tests against measurement (in arXiv:1505.05245 and arXiv:2007.11150), r²SCAN put the d states of Zn and Cd 1.6 to 3.2 eV too high.", "Energies are from the Fermi level, and states are counted down to −12 eV, or −17 for Zn 3d, Ga 4s and Ga 4p. A shell may have gaps between its marks, so its centre is a mean and needn't be a level. Weight in a distant band can pull a mark far out, and the centre too.", "Densities of states are of both spins, and are converged to about 5%, except beside narrow peaks and in dips. Those at the Fermi level are averaged over about 0.1 eV, so beside a steep edge they take in its tail.", "The rest of the states lies in shells that aren't named, such as most elements' outer s, or in no orbital, as between the atoms. Most metals' empty p shells aren't projected on, so their neighbours' counts and shares take in part of that weight.", "These states are calculated without spin–orbit coupling, which would split Pt 5d."], "values": {"filled_shells": {"Pt 5d": {"electrons_per_atom": 9.1, "centre_eV": -3.72, "lower_mark_eV": -5.9, "upper_mark_eV": -2.3}, "Zn 3d": {"electrons_per_atom": 10.0, "centre_eV": -7.38, "lower_mark_eV": -7.7, "upper_mark_eV": -6.6}, "Ga 4s": {"electrons_per_atom": 1.4, "centre_eV": -6.66, "lower_mark_eV": -9.3, "upper_mark_eV": -1.5}, "Ga 4p": {"electrons_per_atom": 2.4, "centre_eV": -3.78, "lower_mark_eV": -7.6, "upper_mark_eV": -0.5}}, "states_at_the_fermi_level_per_eV_per_atom": 0.35, "mean_states_per_eV_per_atom_in_ranges_from_the_fermi_level": {"−1.5 to 0 eV": 0.33, "−0.3 to 0 eV": 0.33, "0 to 0.3 eV": 0.36, "0 to 1.5 eV": 0.31}, "shares_at_the_fermi_level_percent": {"Ga 4p": 47, "Pt 5d": 21, "Ga 4s": 9, "Zn 3d": 1, "the rest": 22}, "states_at_the_fermi_level_per_eV_per_atom_of_its_element": {"Pt 5d": 0.22, "Zn 3d": 0.013, "Ga 4s": 0.092, "Ga 4p": 0.49}}, "structure": {"cell": {"a": 7.422, "b": 4.269, "c": 7.293, "beta": 119.22}, "sites": [["Pt", "2a", 0, 0, 0], ["Pt", "2a", 0.4217, 0, 0.4667], ["Zn", "2a", 0.0447, 0, 0.377], ["Zn", "2a", 0.6027, 0, 0.8669], ["Ga", "2a", 0.3759, 0, 0.0923], ["Ga", "2a", 0.8186, 0, 0.6024]], "relaxed_in": "r²SCAN", "starting_structure": "a calculated one from the Alexandria database"}, "ground_state": {"method": "r²SCAN", "program": "our DFT code", "energy_above_hull_meV_per_atom": 43, "magnetic_order": "none"}, "notes_on_the_results": {"notes": ["Within 1.5 eV of the Fermi level the density of states, per eV and atom and averaged over about 0.1 eV, is highest (0.36) at +0.15 eV. Within 1.5 eV of the Fermi level it is lowest (0.23) at the upper end of that range.", "The remaining notes are on the crystal's structure and ground state.", "Another structure of this formula, one from Alexandria in space group P4_2/mmc, lies 8 meV per atom below the crystal."]}, "run_times": {"this_property": ["Our DFT code, r²SCAN single point with density of states (6 atoms, 10×10×10 k-mesh, 19×19×19 k-mesh for the density of states): 2.6 min on 16 vCPUs (Intel Xeon)."]}}